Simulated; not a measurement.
{"formula": "YCo3Al2", "space_group": "P6/mmm", "property": "orbital make-up of the electronic states", "method": {"name": "r²SCAN, with Löwdin's projections of the states", "program": "our DFT code", "known_error": "In our tests on 61 crystals, our DFT code and VASP agreed within 0.05 eV on a centre and 1 point on a share nine times in ten, but another choice of orbitals often changes a share by 10 to 60% of itself, and typically moves a centre by 0.1 eV, or by 0.3 for an early metal's d and 0.7 for a metal's p."}, "notes": ["Our DFT code projects the states on free atoms' orbitals, made orthogonal by Löwdin's method, and our own script averages over energy, so counts and shares are approximate.", "A shell's centre is the mean energy of the middle 80% of its filled states, over all its element's atoms, and its marks are the means around their 10% and 90% points. Its count includes its share of the bonds, so a formally empty shell has one too.", "Energies are from the Fermi level, and states are counted down to −12 eV, or −17 for Y 4d and Al 3p. A shell may have gaps between its marks, so its centre is a mean and needn't be a level. Weight in a distant band can pull a mark far out, and the centre too.", "Densities of states are of both spins, and are converged to about 5%, except beside narrow peaks and in dips. Those at the Fermi level are averaged over about 0.1 eV, so beside a steep edge they take in its tail.", "The rest of the states lies in shells that aren't named, such as most elements' outer s, or in no orbital, as between the atoms. Most metals' empty p shells aren't projected on, so their neighbours' counts and shares take in part of that weight.", "The d shell of Y is wide enough to take in part of the neighbours' states, so its weight in the filled states and at the Fermi level can be too high.", "The remaining notes are on the crystal's structure and ground state.", "r²SCAN puts the magnetic metals Cr, Fe and Co too low in energy beside many of their compounds, so one that has been made can seem unstable, most of all where that element is among its competing phases.", "r²SCAN can give a metal moments that are too large, or that the real one lacks, and can choose the wrong order."], "caution": "The crystal's structure or ground state is in some doubt; see the notes after the results.", "values": {"filled_shells": {"Y 4d": {"electrons_per_atom": 2.2, "centre_eV": -2.26, "lower_mark_eV": -5.9, "upper_mark_eV": -0.4}, "Co 3d": {"electrons_per_atom": 7.9, "centre_eV": -2.01, "lower_mark_eV": -3.5, "upper_mark_eV": -0.6}, "Al 3p": {"electrons_per_atom": 2.4, "centre_eV": -3.29, "lower_mark_eV": -6.4, "upper_mark_eV": -1.0}}, "states_at_the_fermi_level_per_eV_per_atom": 0.67, "mean_states_per_eV_per_atom_in_ranges_from_the_fermi_level": {"−1.5 to 0 eV": 1.04, "−0.3 to 0 eV": 0.88, "0 to 0.3 eV": 0.73, "0 to 1.5 eV": 0.67}, "shares_at_the_fermi_level_percent": {"Co 3d": 71, "Al 3p": 13, "Y 4d": 9, "the rest": 7}, "states_at_the_fermi_level_per_eV_per_atom_of_its_element": {"Y 4d": 0.37, "Co 3d": 0.95, "Al 3p": 0.26}}, "structure": {"cell": {"a": 5.186, "c": 3.799}, "sites": [["Y", "1a", 0, 0, 0], ["Co", "3g", 0.5, 0, 0.5], ["Al", "2c", "1/3", "2/3", 0]], "relaxed_in": "r²SCAN", "starting_structure": "a guess, made by putting other elements into a known structure and scaling its cell"}, "ground_state": {"method": "r²SCAN", "program": "our DFT code", "energy_above_hull_meV_per_atom": 89, "magnetic_order": "antiferromagnetic"}, "notes_on_the_results": {"notes": ["Within 1.5 eV of the Fermi level the density of states, per eV and atom and averaged over about 0.1 eV, is highest (2.12) at the lower end of that range. Within 1.5 eV of the Fermi level it is lowest (0.52) at +0.95 eV.", "The remaining notes are on the crystal's structure and ground state.", "The crystal's relaxation moved far from the starting structure.", "Another structure of this formula, one built by analogy with a form of YCo₃Ga₂, in space group P6/mmm too but with its atoms arranged differently, lies 39 meV per atom below the crystal."]}, "run_times": {"this_property": ["Our DFT code, r²SCAN single point with density of states, 2 runs (12 atoms, 2,025-point k-mesh for the density of states, spin-polarised): 21 s (1,008 k-points) and 26 s (320 k-points) on 16 vCPUs (AMD EPYC)."]}}